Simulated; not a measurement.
{"formula": "MgZr2In3", "space_group": "Cmmm", "property": "orbital make-up of the electronic states", "method": {"name": "r²SCAN, with Löwdin's projections of the states", "program": "our DFT code", "known_error": "In our tests on 61 crystals, our DFT code and VASP agreed within 0.05 eV on a centre and 1 point on a share nine times in ten, but another choice of orbitals often changes a share by 10 to 60% of itself, and typically moves a centre by 0.1 eV, or by 0.3 for an early metal's d and 0.7 for a metal's p."}, "notes": ["Our DFT code projects the states on free atoms' orbitals, made orthogonal by Löwdin's method, and our own script averages over energy, so counts and shares are approximate.", "A shell's centre is the mean energy of the middle 80% of its filled states, over all its element's atoms, and its marks are the means around their 10% and 90% points. Its count includes its share of the bonds, so a formally empty shell has one too.", "Energies are from the Fermi level, and states are counted down to −17 eV. A shell may have gaps between its marks, so its centre is a mean and needn't be a level. Weight in a distant band can pull a mark far out, and the centre too.", "Densities of states are of both spins, and are converged to about 5%, except beside narrow peaks and in dips. Those at the Fermi level are averaged over about 0.1 eV, so beside a steep edge they take in its tail.", "The rest of the states lies in shells that aren't named, such as most elements' outer s, or in no orbital, as between the atoms. Most metals' empty p shells aren't projected on, so their neighbours' counts and shares take in part of that weight.", "These states are calculated without spin–orbit coupling, which would split In 5p."], "values": {"filled_shells": {"Zr 4d": {"electrons_per_atom": 3.3, "centre_eV": -1.69, "lower_mark_eV": -4.8, "upper_mark_eV": -0.4}, "In 5s": {"electrons_per_atom": 1.1, "centre_eV": -6.03, "lower_mark_eV": -8.3, "upper_mark_eV": -2.6}, "In 5p": {"electrons_per_atom": 2.4, "centre_eV": -2.91, "lower_mark_eV": -6.6, "upper_mark_eV": -0.9}}, "states_at_the_fermi_level_per_eV_per_atom": 0.39, "mean_states_per_eV_per_atom_in_ranges_from_the_fermi_level": {"−1.5 to 0 eV": 0.6, "−0.3 to 0 eV": 0.39, "0 to 0.3 eV": 0.37, "0 to 1.5 eV": 0.51}, "shares_at_the_fermi_level_percent": {"Zr 4d": 67, "In 5p": 24, "In 5s": 2, "the rest": 7}, "states_at_the_fermi_level_per_eV_per_atom_of_its_element": {"Zr 4d": 0.79, "In 5s": 0.016, "In 5p": 0.19}}, "structure": {"cell": {"a": 4.235, "b": 13.769, "c": 4.479}, "sites": [["Mg", "2a", 0, 0, 0], ["Zr", "4j", 0, 0.161, 0.5], ["In", "2c", 0.5, 0, 0.5], ["In", "4i", 0, 0.3293, 0]], "relaxed_in": "r²SCAN", "starting_structure": "a calculated one from the Alexandria database"}, "ground_state": {"method": "r²SCAN", "program": "our DFT code", "energy_above_hull_meV_per_atom": 0, "magnetic_order": "none"}, "notes_on_the_results": {"notes": ["Within 1.5 eV of the Fermi level the density of states, per eV and atom and averaged over about 0.1 eV, is highest (0.88) at −1.10 eV. It stays above half of that from −2.63 to −0.63 eV, which reaches beyond those 1.5 eV. Within 1.5 eV of the Fermi level it is lowest (0.32) at +0.45 eV."]}, "run_times": {"this_property": ["Our DFT code, r²SCAN single point with density of states (6 atoms, 648 k-points, 3,840-point k-mesh for the density of states): 23 s on 16 vCPUs (AMD EPYC)."]}}